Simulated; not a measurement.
{"formula": "BaCuScSe3", "space_group": "Cmcm", "property": "refractive index and optical absorption", "method": {"name": "r²SCAN by independent particles, moved to HSE06's gap, without excitons, local fields, phonons or spin–orbit coupling", "program": "dft", "known_error": "In our tests on 54 crystals with direct gaps over 1.2 eV, it missed the refractive index measured below the gap by 3% on average, while Abbe numbers were about a quarter too high, and absorption near the edge was often only half the measured."}, "notes": ["The onsets share the error of HSE06's gap. In our tests on 80 compounds of Cu or Ag, HSE06 missed the measured gap by 0.35 eV on average, and was usually too narrow.", "Coordinates of k are in the reciprocal axes of the conventional cell.", "The remaining notes are on the crystal's structure and ground state.", "r²SCAN puts Cu's and Ag's filled d levels too high, so such a compound's gap is typically 0.6 to 1.1 eV too narrow, and can close."], "caution": "Some of these results are doubtful; see the notes after them.", "structure": {"cell": {"a": 4.061, "b": 13.928, "c": 10.247}, "sites": [["Ba", "4c", 0, 0.2525, 0.25], ["Cu", "4c", 0, 0.5329, 0.25], ["Sc", "4a", 0, 0, 0], ["Se", "4c", 0, 0.9345, 0.25], ["Se", "8f", 0, 0.3709, 0.5532]], "relaxed_in": "r²SCAN", "starting_structure": "a calculated one from the Open Quantum Materials Database"}, "values": {"refractive_index_at_long_wavelengths": 2.68, "electronic_permittivity": 7.2, "refractive_index_at_589_nm": 3.01, "refractive_index_at_589_nm_by_polarisation": {"along a": 3.01, "along b": 2.9, "along c": 3.11}, "birefringence_at_long_wavelengths": 0.16, "birefringence_at_589_nm": 0.207, "abbe_number": null, "onset_of_direct_absorption_at_1_per_μm_eV": 2.16, "onset_above_band_gap_eV": 0.7, "onset_of_direct_absorption_at_10_per_μm_eV": 2.87, "direct_absorption_at_589_nm_per_μm": 0.83, "efficiency_of_an_ideal_solar_cell_0.5_μm_thick_by_direct_absorption_percent": 16.0}, "ground_state": {"method": "r²SCAN", "program": "dft", "energy_above_hull_meV_per_atom": 0, "magnetic_order": "none"}, "notes_on_the_results": {"notes": ["Every transition is moved up by 0.66 eV, which makes the least direct gap 1.75 eV, as in HSE06. The band gap in HSE06 is 1.46 eV, and without phonons nothing is absorbed between the two.", "The transition across r²SCAN's least direct gap, at the zone-boundary point k = (0, 1, 0), is weak: its Kane energy 2|p|²/m is 0.02 eV, as a mean over polarisations (0.05 along a, 0.00 along b and 0.00 along c). The first transition at that point whose mean Kane energy is 1 eV or more lies 1.40 eV higher.", "Direct absorption that is under 1 per μm, but can still matter in a thick piece, begins at the least direct gap of 1.75 eV.", "Some polarisation reaches 1 per μm at 1.82 eV, and at 2.52 eV all of them do, a spread of 0.70 eV. By axis, it is first reached at 1.82 eV along a, 2.17 eV along b and 2.52 eV along c.", "Up to 9 eV, the mean ε₂, smoothed by 0.1 eV, has peaks of 10 at 3.4 eV and 8.6 at 5.2 eV.", "Light of 589 nm lies above the direct gap, so the index there is the real part of a complex one, which we haven't tested and which can change fast with the wavelength. The mean index rises by 0.2964 from 656 to 486 nm, for an Abbe number of 6.8, which doesn't count, since the crystal absorbs at or near those wavelengths.", "Sunlight (AM1.5G) offers 30.6 mA/cm² above the band gap of 1.46 eV, of which a film 500 nm thick on a mirror, with no reflection at its front, absorbs 15.2 by direct transitions. With only the radiative loss of a perfect absorber with that gap, a film's efficiency would be 16.0%.", "Spin–orbit coupling, which is left out, narrows the band gap by 0.05 eV, and may move the onsets by as much.", "The remaining notes are on the crystal's structure and ground state.", "The crystal's relaxation began in space group Pnma with 24 atoms in the primitive cell, and ended within 0.03 Å of the higher symmetry of space group Cmcm."]}, "run_times": {"this_property": ["HSE06 single point with band energies (12 atoms, 81 k-points, bands at 3 k-points): 71 s on 16 vCPUs (Intel Xeon).", "r²SCAN single point with independent-particle optics (12 atoms, 120 k-points, 60-point k-mesh for the optics, 162 bands, k·p interpolation between the k-points): 2.0 min on 4 vCPUs (Intel Xeon).", "r²SCAN single point with independent-particle optics (12 atoms, 120 k-points, 1 k-point for the optics, 39 empty bands): 49 s on 4 vCPUs (Intel Xeon).", "Together these used 30 vCPU-minutes."]}}